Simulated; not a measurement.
{"formula": "Gd2H2BrCl3", "space_group": "P3m1", "property": "relaxed structure and formation energy", "method": {"name": "r²SCAN+rVV10", "program": "dft", "known_error": "On layered crystals in our tests, it missed measured formation enthalpies by 0.08 eV per atom and volumes by 1.9% on average. Its competing phases and elements may have used any of our builds. Put on one zero, their energies agreed within 0.13 meV per atom in nine of ten, but about one magnetic run in fifty ended in another state."}, "notes": ["A learned potential took the relaxation's first steps, and DFT finished it. No distortion of lower symmetry was looked for, except any that an order of spins or orbitals brings, so the crystal may be unstable against one.", "The hull is built from a list of measured and predicted phases of these elements, in the same method. Most of those were relaxed by a learned potential and then loosely by DFT, which in a few left the potential's cell as it was.", "The formation energy leaves out zero-point energy, which matters with so much hydrogen.", "A label such as Gd1 counts that element's sites, in the structure's order.", "Our list of phases has no other structure of this formula, so none was compared.", "Its gap is called direct or indirect in the zone of the magnetic cell, which is twice as large as the crystal's primitive cell and folds its bands.", "The gap of a halide in r²SCAN+rVV10 is typically 25 to 35% too narrow, by our tests.", "r²SCAN+rVV10 can choose the wrong magnetic order, or give one to a crystal that really has none."], "structure": {"cell": {"a": 3.803, "c": 13.188}, "sites": [["Gd", "1a", 0, 0, 0], ["Gd", "1a", 0, 0, 0.4876], ["H", "1b", "1/3", "2/3", 0.4877], ["H", "1c", "2/3", "1/3", 0.9985], ["Br", "1b", "1/3", "2/3", 0.8525], ["Cl", "1b", "1/3", "2/3", 0.1321], ["Cl", "1c", "2/3", "1/3", 0.3548], ["Cl", "1c", "2/3", "1/3", 0.6205]], "relaxed_in": "r²SCAN+rVV10", "before_relaxation": {"source": "a calculated one from the Open Quantum Materials Database", "space_group": "P3m1", "cell": {"a": 3.808, "c": 13.958}, "sites": [["Gd", "1a", 0, 0, 0], ["Gd", "1a", 0, 0, 0.4951], ["H", "1b", "1/3", "2/3", 0.4954], ["H", "1c", "2/3", "1/3", 0.9983], ["Br", "1b", "1/3", "2/3", 0.8606], ["Cl", "1b", "1/3", "2/3", 0.1248], ["Cl", "1c", "2/3", "1/3", 0.3695], ["Cl", "1c", "2/3", "1/3", 0.6209]]}}, "values": {"formation_energy_eV_per_atom": -1.997, "energy_above_hull_meV_per_atom": 0, "cohesive_energy_eV_per_atom": 4.33, "band_gap_eV": 3.51, "gap_is_direct": false, "least_direct_gap_eV": 3.58, "density_g_per_cm3": 5.05, "volume_Å3_per_atom": 20.65, "magnetic_order": "antiferromagnetic", "kind_of_order_is_decided_in_this_method": true, "net_moment_μB_per_formula_unit": 0.0, "dimensions_of_bonding": 2, "is_polar": true, "nearest_neighbours_Å": {"Gd–H": 2.2, "Gd–Cl": 2.8, "H–Br": 2.92}, "neighbours": {"Gd1": "3 H at 2.20 Å, 3 Cl at 2.80 Å and 3 Br at 2.93 Å", "Gd2": "3 H at 2.20 Å and 6 Cl at 2.81 Å", "H1 and H2": "3 Gd at 2.20 Å", "Br": "3 H at 2.92 Å and 3 Gd at 2.93 Å", "Cl1, Cl2 and Cl3": "3 Gd at 2.80 to 2.81 Å"}, "shortest_distances_of_other_pairs_Å": {"Gd–Gd": 3.8}, "lowest_mixture_of_other_formulas": [{"formula": "GdHCl2", "space_group": "P6_3/mmc", "share_of_atoms": 0.75, "formation_energy_eV_per_atom": -2.084, "structure_is_from": "OQMD"}, {"formula": "GdHBr2", "space_group": "P6_3/mmc", "share_of_atoms": 0.25, "formation_energy_eV_per_atom": -1.738, "structure_is_by_analogy": true}], "energy_above_that_mixture_meV_per_atom": 0}, "notes_on_the_results": {"notes": ["Through its 3 H, 3 Br and 3 Cl, Gd1 shares faces with 6 Gd. Through its 3 H and 6 Cl, Gd2 shares faces with 6 Gd.", "The strongest bonds, judged by their lengths, form layers, and the shortest contact between those is Cl–Cl at 3.67 Å.", "The formation energy is relative to ferromagnetic hcp Gd, H₂ molecules, solid Br₂ and Cl₂ molecules."]}, "run_times": {"relaxation_and_ground_state": ["The learned potential PET-OMat, first guess at the structure, which DFT may not use (8 atoms): 11 s on 4 vCPUs (AMD EPYC).", "r²SCAN+rVV10 single point, 7 runs (spin-polarised): from 8 s (8 atoms, 50 k-points, light settings) to 12 s (16 atoms, 25 k-points, light settings) on 4 vCPUs (AMD EPYC), summing to 64 s.", "r²SCAN+rVV10 single point, 6 runs (spin-polarised, light settings): from 4 s (16 atoms, 36 k-points) to 22 s (32 atoms, 24 k-points) on 16 vCPUs, summing to 73 s.", "r²SCAN+rVV10 relaxation, 8 runs (spin-polarised): from 4 s (8 atoms, 72 k-points, 2 steps) to 1.8 min (32 atoms, 72 k-points, 2 steps) on 16 vCPUs, summing to 3.6 min.", "r²SCAN+rVV10 single point with band energies, 4 runs (16 atoms, 144 k-points, spin-polarised): from 10 s (bands at 10 k-points) to 33 s (bands at 20 k-points) on 16 vCPUs, summing to 82 s.", "Together these used 1.7 vCPU-hours."]}}